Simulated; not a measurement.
{"formula": "La2CuIrO6", "space_group": "P2_1/c", "property": "band gap", "method": {"name": "HSE06, without phonons or spin–orbit coupling", "program": "The DFT code (and the DFT code for the ground state's spin–orbit coupling)", "known_error": "In our tests on 44 magnetic insulators of 3d metals, HSE06 missed the measured gap, mostly an edge of absorption, by 0.7 eV on average, and was usually too wide."}, "notes": ["The least direct gap is taken within one spin.", "HSE06's band edges were sought on its k-mesh, at points where the ground state's bands lie at or near their edges, and where its own levels pointed to a narrower gap. So a place that symmetry doesn't fix is usually taken from those bands, and is only rough.", "HSE06 with spin–orbit coupling isn't set up here for magnets.", "Spin–orbit coupling, which is left out, may change this gap.", "An atomic sphere holds only a third to three quarters of a 4d or 5d ion's spin.", "Coordinates of k are in the reciprocal axes of the conventional cell.", "The remaining notes are on the crystal's structure and ground state.", "r²SCAN binds monovalent Cu in oxides too weakly against divalent Cu and the metal, by about 0.1 eV for each Cu atom in our test against measurement. So it makes Cu₂O unstable against CuO and Cu, though the real one is stable.", "The ground state's two gaps alone don't show whether spin–orbit coupling has inverted the bands.", "Without a U, r²SCAN can turn an insulating oxide or halide with moments into a metal.", "The magnetic orders were compared without spin–orbit coupling, which is strong on Ir, and can change which is lowest.", "r²SCAN can give a metal moments that are too large, or that the real one lacks, and can choose the wrong order."], "caution": "Some of these results are doubtful; see the notes after them.", "structure": {"cell": {"a": 5.583, "b": 5.837, "c": 9.518, "beta": 125.87}, "sites": [["La", "4e", 0.2357, 0.0643, 0.75], ["Cu", "2a", 0, 0, 0], ["Ir", "2d", 0.5, 0, 0.5], ["O", "4e", 0.1589, 0.1921, 0.4549], ["O", "4e", 0.2648, 0.7122, 0.451], ["O", "4e", 0.3385, 0.0204, 0.2471]], "relaxed_in": "r²SCAN", "starting_structure": "a calculated one from the Materials Project"}, "values": {"band_gap_eV": 0.91, "gap_type": "indirect", "valence_top_at": "near k = (0.5, 0.42, −0.34)", "conduction_bottom_at": "zone-boundary point k = (0.5, 0.5, 0)", "least_direct_gap_eV": 0.95, "least_direct_gap_at": "near k = (0.49, 0.44, −0.13)", "band_gap_with_spin_orbit_eV": null, "sizes_of_the_largest_moments_within_atomic_spheres_μB": {"Cu": 0.75, "Ir": 0.55}}, "measured": ["Measured on La2CuIrO6 (triclinic double perovskite, P-1): ordered moment 0.69 μB (for Cu, 1.6 K, neutron powder diffraction).", "Measured on La2CuIrO6 (triclinic double perovskite, P-1): ordered moment 0.45 μB (for Ir, 1.6 K, neutron powder diffraction)."], "ground_state": {"method": "r²SCAN", "program": "The DFT code, and the DFT code for spin–orbit coupling, in r²SCAN's locally collinear form", "energy_above_hull_meV_per_atom": 22, "band_gap_eV": 0.0, "band_gap_with_spin_orbit_eV": 0.12, "magnetic_order": "ferromagnetic"}, "notes_on_the_results": {"notes": ["At their nearest, the two edges' k-points lie 0.29 Å⁻¹ apart.", "Both edges belong to the minority spin.", "HSE06 can hold up moments and open a false gap in a compound of a 4d or 5d metal that is really a metal, as many ruthenates and molybdates are.", "The structure was relaxed as a metal's, since r²SCAN leaves it no gap.", "The remaining notes are on the crystal's structure and ground state.", "Another structure of this formula, one built by analogy with a form of La₂CuSnO₆, in space group P2_1/m, lies 6 meV per atom below the crystal.", "The run with the coupling has a gap of 0.12 eV, and the ground state has none without it, where one under 0.05 eV counts as none. With the coupling, single spins ended up to 31° from their starting order and axis, so its changes include that.", "With spin–orbit coupling, Ir's spin density can point many ways within each atom, and r²SCAN has no unique form for that. The run with it takes the locally collinear form, which follows the spin's direction at each point. The gap and Ir's spin can depend strongly on that choice, and on the code. The projected form, which is the DFT code's default and takes only the spin along one axis, tends to give narrower gaps, and the multicollinear form wider ones. None is known to be the most accurate."]}, "run_times": {"this_property": ["HSE06 single point with band energies (20 atoms, 64 k-points, bands at 7 k-points, spin-polarised): 4.4 min on 16 vCPUs (AMD EPYC).", "PBEsol+U single point, 4 runs (20 atoms, 12 k-points, spin-polarised): 11 to 23 s each on 4 vCPUs, summing to 63 s.", "PBEsol+U search for the lowest filling of the orbitals (20 atoms, 12 k-points, spin-polarised, light settings): 3.2 min on 4 vCPUs (Intel Xeon 6975P-C).", "PBEsol+U single point (20 atoms, 12 k-points, spin-polarised): 12 s on 4 vCPUs (AMD EPYC 9R45).", "HSE06 single point with band energies (20 atoms, 64 k-points, bands at 7 k-points, spin-polarised): 14 min on 16 vCPUs (AMD EPYC).", "HSE06 single point with band energies, 5 runs (20 atoms, 64 k-points, spin-polarised): from 2.0 min (bands at 5 k-points) to 3.5 min (bands at 17 k-points) on 16 vCPUs (AMD EPYC), summing to 14 min.", "Together these used 9.0 vCPU-hours."]}}